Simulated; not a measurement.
{"formula": "TlAcMn2O6", "space_group": "Imm2", "property": "electric field gradients and quadrupole couplings", "method": {"name": "r²SCAN+U (U = 1.7 eV on Mn)", "program": "dft", "known_error": "In our tests on 74 crystals, none a known magnet or with a U, 83 quadrupole couplings lay typically 10% from the measured ones, but small ones can be far off, and in four salts with nearly degenerate d orbitals Fe's Mössbauer splittings were mostly 1.6 to 3 times too large."}, "notes": ["The gradients are for atoms at rest. Vzz is the tensor's principal value of largest size. A coupling is the size of eQVzz/h, for the isotope's tabulated quadrupole moment Q (Stone, IAEA, INDC(NDS)-0833, 2021). A site's number counts its element's sites in the structure's order.", "Spin–orbit coupling is left out, which can move the gradients at and beside Tl. In our tests it moved some heavy elements' by next to nothing, and Bi's in Bi₂Se₃ by over half.", "We haven't compared a gradient at Tl and Ac with measurement, so the known error doesn't cover it.", "The gradients are those of the magnetic state, whose order, uneven filling of the orbitals or slight distortion can give a site a gradient or an asymmetry that the structure's symmetry forbids. Where it makes a site's atoms differ, the largest is given. An NQR line leaves out the hyperfine field of that order, which would split it.", "The remaining notes are on the crystal's structure and ground state.", "r²SCAN+U can choose the wrong magnetic order, or give one to a crystal that really has none."], "caution": "Some of these results are doubtful; see the notes after them.", "structure": {"cell": {"a": 5.572, "b": 7.816, "c": 5.512}, "sites": [["Tl", "2a", 0, 0, 0], ["Mn", "4d", 0, 0.2517, 0.4849], ["Ac", "2b", 0, 0.5, 0.9828], ["O", "2a", 0, 0, 0.5804], ["O", "2b", 0, 0.5, 0.4311], ["O", "8e", 0.2381, 0.2106, 0.2228]], "relaxed_in": "r²SCAN+U (U = 1.7 eV on Mn)", "starting_structure": "a calculated one from the Alexandria database"}, "values": {"sites": {"Tl": {"Vzz_1e21_V_per_m2": -11.0, "asymmetry": 0.23}, "Mn": {"Vzz_1e21_V_per_m2": -0.08, "asymmetry": 0.78, "Vzz_axis": "at 23° to its shortest bond (to O)", "isotope": "55Mn", "quadrupole_coupling_size_MHz": 0.602, "highest_NQR_line_MHz": 0.165}, "Ac": {"Vzz_1e21_V_per_m2": -20.7, "asymmetry": 0.46}, "O1": {"Vzz_1e21_V_per_m2": -7.81, "asymmetry": 0.2, "isotope": "17O", "quadrupole_coupling_size_MHz": 4.83, "highest_NQR_line_MHz": 1.44}, "O2": {"Vzz_1e21_V_per_m2": 8.95, "asymmetry": 0.26, "isotope": "17O", "quadrupole_coupling_size_MHz": 5.54, "highest_NQR_line_MHz": 1.64}, "O3": {"Vzz_1e21_V_per_m2": 6.41, "asymmetry": 0.95, "isotope": "17O", "quadrupole_coupling_size_MHz": 3.96, "highest_NQR_line_MHz": 1.06}}}, "ground_state": {"method": "r²SCAN+U", "program": "dft", "energy_above_hull_meV_per_atom": 55, "magnetic_order": "ferromagnetic", "kind_of_order_is_decided_in_this_method": false}, "notes_on_the_results": {"notes": ["At Mn, a coarser mesh of k-points changes the gradient by 9%.", "By Löwdin's projections, Mn's d orbitals hold 5.03 electrons, and dxy + dx²−y² − (dxz + dyz)/2 − dz² is −0.02, with z along the axis of Vzz. These counts move charge from anions to cations, so they compare only between sites with like neighbours, and to about 0.03 electron. A positive imbalance makes Vzz more positive, but uneven p orbitals, which aren't counted, often outweigh it.", "At Tl, Ac, O1, O2 and O3, a coarser mesh of k-points may change the gradient by up to a quarter, or by 0.04 × 10²¹ V/m² where it is small.", "Where the asymmetry is near 1, Vzz's sign and axis say little.", "The remaining notes are on the crystal's structure and ground state.", "The electrons with a U may settle in several states, and this is the lowest that a search found in this cell.", "The crystal comes out as a metal with its U, which suits insulators: a U favours moments, and an order of charges or orbitals that would open a gap can be missed."]}, "run_times": {"this_property": ["r²SCAN+U single point with electric field gradients, 2 runs (10 atoms, spin-polarised): 1.9 min (1,536 k-points) and 3.1 min (15×15×15 k-mesh) on 16 vCPUs (Intel Xeon).", "r²SCAN+U single point (10 atoms, 9×9×9 k-mesh, spin-polarised): 46 s on 16 vCPUs (Intel Xeon).", "Together these used 93 vCPU-minutes."]}}